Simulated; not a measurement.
{"subject": "Diffusion of one S adatom on bare α-Al₂O₃(0001)", "series": ["Adatoms on bare α-Al₂O₃(0001), in which the adatom changes", "S adatoms on bare faces of compounds and semiconductors, in which the substrate changes"], "substrate": "The cell has Al₅₆O₈₄ and one adatom, in 12.58 × 12.58 Å at 120°, and is 22.3 Å high. The slab was cut from the bulk crystal, with 4 Al–O₃–Al layers, of which the lowest is held. Its back is bare. Its lattice constants are r²SCAN+rVV10's. The clean slab was relaxed in each semilocal method, also from one random shake, which found nothing lower by over 0.02 eV.", "method": {"r²SCAN+rVV10": "Plane-wave PAW in the DFT code, with a cutoff of 570 eV (the middle of a smooth one), 2 × 2 k-points centred on Γ, Gaussian smearing of 0.01 eV extrapolated to zero, and a dipole correction. Spin is collinear, with a free moment. Each site and saddle is converged to 0.03 eV/Å on DFT's own forces, and each saddle's DFT curvature along its path is negative or nearly zero, unless a doubt says otherwise. Forces had an SCF tolerance of 1e-6 eV an atom, which is looser than the default. Each energy had the default, and the program's search for lower electronic states.", "rev-vdW-DF2": "Converged in the same way in the same cell, with a cutoff of 510 eV. r²SCAN+rVV10's points didn't give its barriers, so it had a search of its own, from those paths.", "PBEsol": "Converged in the same way in the same cell, with a cutoff of 510 eV. r²SCAN+rVV10's points didn't give its barriers, so it had a search of its own, from those paths.", "HSE06+D3(BJ)": "Single points on r²SCAN+rVV10's structures, at 510 eV, with the search for lower electronic states. D3 has its published weights, under which its coefficients can jump along a path, so the barriers are HSE06's without it. Only each route's highest saddle was repeated.", "search": "The learned potential PET-MAD-S v1.6.0, corrected to this case's 170 r²SCAN+rVV10 points, proposed the structures. From 11 unlike places it found 2 sites and traced 10 paths between sites. Exchange with the surface's atoms isn't covered. Every energy here is DFT's, but which sites a saddle joins, and the stability of each point in other directions, rest on that corrected potential. Routes that stop at a minimum beneath the surface weren't sought.", "left_out": "The energies have no zero-point or thermal part, and no spin–orbit coupling. The cell is neutral, and the surface has no defects but those named."}, "known_errors": ["Against 87 measured barriers on flat faces, mostly of metals, r²SCAN+rVV10's median error is 26% (0.08 eV), more often too high than too low, which misses our mark of 20%. Between cases that share an adatom or a substrate and differ by over 0.1 eV, it has the right order in 169 of 186 pairs, with a mean error of 47% of the mean difference. The measurements have errors too, and those of different laboratories sometimes differ severalfold. Only 9 of them aren't on metals (Ge(001), Si(001), TiO2(110), graphene), and there the median error is 31% (0.09 eV), or 26% in PBEsol.", "Against 26 measured adsorption energies of metal atoms, nearly all on metals, r²SCAN+rVV10's median error is 26% (0.53 eV; always guessing the measured median gives 15%), and it binds too strongly in 21. That misses our mark of 10%.", "A harder search from other starts, begun on another potential, was made for 19 random cases of this sort (4 slower ones, on the less symmetric faces above all, had not ended, and may do worse). It changed 1 of 18 barriers by over 0.03 eV (+0.12 eV), and 3 more had a value in only one of the searches. Rearranged structures are only met by chance, and it met one over 0.1 eV below the usual search's lowest in 4 of those cases. In one its lowest site was 0.1 eV (3%) lower.", "Thicker or wider slabs of this sort weren't tried with an adatom."], "meanings": "An adsorption energy is from the clean slab and the free atom, and is negative where the atom binds. A barrier for hopping is the highest saddle on the lowest route that was found from the adatom's lowest site to a copy of it, less that site's energy. A structure counts as rearranged, and not as a site, if an atom of the slab has left its place, or if the adatom lies over 2 Å below where it would touch the slab from above (by covalent radii).", "doubts": ["Some of these results are doubtful; see the notes after them."], "energies_eV": {"adsorption energy": {"r²SCAN+rVV10": -1.924, "rev-vdW-DF2": -2.044, "PBEsol": -2.137, "HSE06+D3(BJ)": -1.946}}, "not_found": ["r²SCAN+rVV10 has no barrier for hopping in the easiest direction, as it didn't converge on a saddle at the top of the path.", "rev-vdW-DF2 has no barrier for hopping in the easiest direction, as its search ended with no route whose site and highest saddle it had both matched to converged ones.", "PBEsol has no barrier for hopping in the easiest direction, as its search ended with no route whose site and highest saddle it had both matched to converged ones."], "agreement_between_methods": ["The adsorption energy spans 0.213 eV among these 4 methods, or 11% of their mean size.", "They agree on the sign of each energy that more than one of them gives."], "sites_and_saddles_in_r²SCAN+rVV10": {"lowest site": {"nearest_neighbours_A": "1 O at 1.81, 1 Al at 2.20", "height_over_the_clean_slab's_outermost_atom_A": 1.7, "most_displaced_atom_of_the_slab": "Al, by 0.43 Å", "adatom's_Bader_charge_e": -0.31, "adatom's_Hirshfeld_moment_muB": 0.0, "highest_filled_and_lowest_empty_level_at_the_sampled_k_points_from_the_vacuum_eV": {"r²SCAN+rVV10": [-5.55, -2.48], "HSE06+D3(BJ)": [-6.14, -1.92]}, "atoms_around_the_adatom_A": "S 0.00 0.00 0.00; O 0.05 -0.03 -1.81; Al 1.41 1.10 -1.28; O -1.60 1.98 -1.87; O -2.53 -0.42 -1.87; Al 0.44 -1.60 -2.74; O -0.70 -2.66 -1.85; O 1.94 -1.99 -1.85; Al -1.42 0.54 -3.06; O 1.06 2.66 -1.86; O 2.89 0.46 -1.84; Al -2.28 -2.08 -1.68; Al -0.46 3.08 -2.70"}}, "in_the_other_searches": {"rev-vdW-DF2": {"lowest site": {"nearest_neighbours_A": "1 O at 1.83, 1 Al at 2.22", "size_of_the_adatom's_moment_muB": 0.0}}, "PBEsol": {"lowest site": {"nearest_neighbours_A": "1 O at 1.81, 1 Al at 2.20", "size_of_the_adatom's_moment_muB": 0.0}}}, "clean_surface": {"band_edges_on_a_Γ_centred_3x3_mesh_from_the_vacuum_eV": {"r²SCAN+rVV10": [-6.64, -1.28], "HSE06+D3(BJ)": [-7.36, -1.19]}, "the_same_at_the_k_points_of_the_adatom's_runs,_which_can_miss_the_edges": {"r²SCAN+rVV10": [-6.65, -1.28], "HSE06+D3(BJ)": [-7.36, -1.19]}}, "free_atom": {"moment_muB": {"r²SCAN+rVV10": 2.0, "rev-vdW-DF2": 2.0, "PBEsol": 2.0, "HSE06+D3(BJ)": 2.0}}, "notes_on_the_results": {"doubts": ["The search in PBEsol stopped at its limit of paths or time, with rival routes untraced, so a barrier may be too high."]}, "run_times": ["r²SCAN+rVV10 relaxation of a clean slab (140 atoms): 122 s on 16 vCPUs (AMD EPYC).", "search for sites and paths on the learned potential PET-MAD-S v1.6.0 (141 atoms): 340 s on 16 vCPUs (AMD EPYC).", "r²SCAN+rVV10 single points that steer the search in the DFT code, 13 runs (141 atoms): 105 to 970 s each on 16 vCPUs (AMD EPYC, AMD EPYC 9755, Intel Xeon).", "search for sites and paths on the learned potential PET-MAD-S v1.6.0, corrected to the DFT points so far, 23 runs (141 atoms): 817 to 23,468 s each on 16 vCPUs (AMD EPYC, Intel Xeon).", "r²SCAN+rVV10 points that settle a minimum, and its search for lower states, in the DFT code, 3 runs (141 atoms): 545 to 918 s each on 16 vCPUs (Intel Xeon).", "r²SCAN+rVV10 points that settle a saddle, and its search for lower states, in the DFT code, 3 runs (141 atoms): 328 to 3,448 s each on 16 vCPUs (AMD EPYC, Intel Xeon).", "r²SCAN+rVV10 points that settle a saddle, and its search for lower states, in the DFT code, 14 runs (141 atoms): 51 to 235 s each on one H100.", "r²SCAN+rVV10 single points that steer the search in the DFT code, 4 runs (141 atoms): 13 to 39 s each on one H100.", "r²SCAN+rVV10 points that settle a minimum, and its search for lower states, in the DFT code, 3 runs (141 atoms): 48 to 74 s each on one H100.", "r²SCAN+rVV10 single point of a clean slab, with the search for lower states, in the DFT code (140 atoms): 86 s on 16 vCPUs (AMD EPYC).", "r²SCAN+rVV10 states of a free atom in the DFT code (1 atoms): 321 s on 8 vCPUs (AMD EPYC).", "r²SCAN+rVV10 single point of a clean slab, for its band edges, in the DFT code (140 atoms): 7 s on one H200.", "rev-vdW-DF2 relaxation of a clean slab, 2 runs (140 atoms): 38 to 156 s each on 16 vCPUs (AMD EPYC).", "rev-vdW-DF2 single point of a clean slab, with the search for lower states, in the DFT code (140 atoms): 111 s on 16 vCPUs (AMD EPYC).", "rev-vdW-DF2 states of a free atom in the DFT code (1 atoms): 233 s on 8 vCPUs (AMD EPYC 9755).", "rev-vdW-DF2 points that settle a minimum, and its search for lower states, in the DFT code, 3 runs (141 atoms): 33 to 89 s each on one H100.", "rev-vdW-DF2 single points that steer the search in the DFT code, 28 runs (141 atoms): 12 to 38 s each on one H100.", "rev-vdW-DF2 points that settle a saddle, and its search for lower states, in the DFT code, 9 runs (141 atoms): 68 to 339 s each on one H100.", "PBEsol relaxation of a clean slab, 2 runs (140 atoms): 20 to 128 s each on 16 vCPUs (AMD EPYC).", "PBEsol single point of a clean slab, with the search for lower states, in the DFT code (140 atoms): 84 s on 16 vCPUs (AMD EPYC).", "PBEsol states of a free atom in the DFT code (1 atoms): 117 s on 8 vCPUs (AMD EPYC).", "PBEsol points that settle a minimum, and its search for lower states, in the DFT code, 4 runs (141 atoms): 29 to 68 s each on one H100.", "PBEsol single points that steer the search in the DFT code, 14 runs (141 atoms): 16 to 45 s each on one H100.", "PBEsol points that settle a saddle, and its search for lower states, in the DFT code, 7 runs (141 atoms): 55 to 138 s each on one H100.", "HSE06+D3(BJ) single point of a clean slab, with the search for lower states, in the DFT code (140 atoms): 36 s on one H200.", "HSE06+D3(BJ) states of a free atom in the DFT code (1 atoms): 164 s on 8 vCPUs (AMD EPYC).", "HSE06+D3(BJ) single point of a clean slab, for its band edges, in the DFT code (140 atoms): 9 s on one H200.", "HSE06+D3(BJ) single points, with the search for lower states, in the DFT code (141 atoms): 31 s on one H100."]}